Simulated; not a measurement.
{"formula": "BaCu2Zn", "space_group": "R3m", "property": "relaxed structure and formation energy", "method": {"name": "r²SCAN", "program": "dft", "known_error": "On alloys and other crystals with few anions or none in our tests, it missed measured formation enthalpies by 0.05 eV per atom and volumes by 1.5% on average. Its competing phases and elements may have used any of our builds. Put on one zero, their energies agreed within 0.13 meV per atom in nine of ten, but about one magnetic run in fifty ended in another state."}, "notes": ["A learned potential took the relaxation's first steps, and DFT finished it. No distortion of lower symmetry was looked for, except any that an order of spins or orbitals brings, so the crystal may be unstable against one.", "The hull is built from a list of measured and predicted phases of these elements, in the same method. Most of those were relaxed by a learned potential and then loosely by DFT, which in a few left the potential's cell as it was.", "In our tests the cohesive energies of 22 transition metals missed by 0.4 eV per atom on average, and a compound carries its elements' errors in proportion.", "The states at the Fermi level are averaged over about 0.1 eV.", "A label such as Cu1 counts that element's sites, in the structure's order.", "The formation energy is relative to bcc Ba, fcc Cu and hcp Zn."], "structure": {"cell": {"a": 4.283, "c": 16.916}, "sites": [["Ba", "3a", 0, 0, 0], ["Cu", "3a", 0, 0, 0.1872], ["Cu", "3a", 0, 0, 0.503], ["Zn", "3a", 0, 0, 0.812]], "relaxed_in": "r²SCAN", "before_relaxation": {"source": "a calculated one from the Alexandria database", "space_group": "R3m", "cell": {"a": 4.334, "c": 17.063}, "sites": [["Ba", "3a", 0, 0, 0], ["Cu", "3a", 0, 0, 0.1887], ["Cu", "3a", 0, 0, 0.5035], ["Zn", "3a", 0, 0, 0.8107]]}}, "values": {"formation_energy_eV_per_atom": -0.107, "energy_above_hull_meV_per_atom": 22, "cohesive_energy_eV_per_atom": 2.93, "band_gap_eV": 0.0, "states_at_fermi_level_per_eV_per_atom": 0.61, "unenhanced_sommerfeld_coefficient_mJ_per_K2_per_mol_of_atoms": 1.43, "density_g_per_cm3": 6.11, "volume_Å3_per_atom": 22.39, "magnetic_order": "none", "dimensions_of_bonding": 3, "is_polar": true, "nearest_neighbours_Å": {"Cu–Cu": 2.49, "Cu–Zn": 2.51, "Ba–Cu": 3.17}, "neighbours": {"Ba": "10 Cu at 3.17 to 3.79 Å and 4 Zn (1 at 3.18 and 3 at 3.49 Å)", "Cu1": "3 Cu at 2.49 Å, 3 Zn at 2.57 Å and 4 Ba (1 at 3.17 and 3 at 3.50 Å)", "Cu2": "3 Cu at 2.49 Å, 3 Zn at 2.51 Å and 6 Ba (3 at 3.71 and 3 at 3.79 Å)", "Zn": "6 Cu (3 at 2.51 and 3 at 2.57 Å) and 4 Ba (1 at 3.18 and 3 at 3.49 Å)"}, "lowest_mixture_of_other_formulas": [{"formula": "BaCu3", "space_group": "R-3m", "share_of_atoms": 0.5, "formation_energy_eV_per_atom": -0.028, "structure_is_from": "Alexandria"}, {"formula": "BaCuZn2", "space_group": "P2_1/m", "share_of_atoms": 0.5, "formation_energy_eV_per_atom": -0.194, "structure_is_from": "Alexandria"}], "energy_above_that_mixture_meV_per_atom": 4}, "notes_on_the_results": {"notes": ["The crystal lies 22 meV per atom above another structure of this formula, one from Alexandria in space group R-3m. That structure has a formation energy of −0.129 eV per atom and 22.3 Å³ per atom, and is listed with 4 atoms in its primitive cell. On its own mesh of k-points, that structure's gap is zero in r²SCAN.", "No lower state came from starting with parallel spins."]}, "run_times": {"relaxation_and_ground_state": ["The learned potential PET-MAD, first guess at the structure, which DFT may not use (4 atoms): 15 s on 4 vCPUs (AMD EPYC).", "r²SCAN single point, 4 runs (4 atoms): from 10 s (320 k-points, light settings) to 18 s (320 k-points, spin-polarised, light settings) on 4 vCPUs (Intel Xeon), summing to 52 s.", "r²SCAN relaxation (4 atoms, 500 k-points, 5 steps): 22 s on 4 vCPUs (Intel Xeon).", "r²SCAN relaxation (4 atoms, 2,560 k-points, 5 steps): 33 s on 16 vCPUs (Intel Xeon).", "r²SCAN single point with band energies (4 atoms, 675 k-points, bands at 264 k-points): 43 s on 4 vCPUs (Intel Xeon).", "Together these used 18 vCPU-minutes."]}}